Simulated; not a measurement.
{"formula": "ErCo3B2", "space_group": "P6/mmm", "property": "magnetic ground state among collinear orders", "method": {"name": "r²SCAN", "program": "our DFT code", "known_error": "On metals of V to Ni other than oxides and halides in our tests, it told rightly whether a magnet has a net moment or is an antiferromagnet in 82 of 96, made strong magnets' net moments 14% too large on average, and gave moments to 13 of 22 that have no magnetic order. Its competing phases and elements may have used one too. Put on one zero, their energies agreed within 0.13 meV per atom in nine of ten, but about one magnetic run in fifty ended in another state."}, "notes": ["The moments are spins alone, and a site's is that within a sphere whose radius is about 0.4 of its atom's shortest bond.", "Moments that are too large can reverse the polarisation's sign, as they do in iron.", "Er is calculated as trivalent, with its 4f electrons held in the core, so their moment and levels are left out. Its PAW file is pslibrary's, regenerated with an added f projector that was set by agreement with VASP.", "r²SCAN puts the magnetic metals Cr, Fe and Co too low in energy beside many of their compounds, so one that has been made can seem unstable, most of all where that element is among its competing phases.", "In our tests r²SCAN made most magnetic metals' net moments too large, a few by over half. A weak moment can be several times too large, and even a large one may not be real."], "caution": "Some of these results are doubtful; see the notes after them.", "values": {"magnetic_order_without_4f_moments": "ferrimagnetic", "kind_of_order_is_decided_in_this_method": false, "net_moment_without_4f_moments_μB_per_formula_unit": 0.27, "magnetisation_without_4f_moments_T": 0.049, "site_moments_without_4f_moments_μB": {"Co": [0.47, -0.59]}, "spin_polarisation_at_fermi_level_percent_without_4f_moments": -5, "list_of_orders": [{"order": "the ground state's order (spins opposed in 2/3 of the Co–Co pairs at 2.50 Å)", "energy_meV_per_magnetic_atom": -9.6}, {"order": "spins opposed in 1/3 of the Co–Co pairs at 2.50 Å", "energy_meV_per_magnetic_atom": -7.3}, {"order": "parallel spins (0.4 μB on Co)", "energy_meV_per_magnetic_atom": 0}, {"order": "no moments", "energy_meV_per_magnetic_atom": 19.3}]}, "structure": {"cell": {"a": 4.997, "c": 2.929}, "sites": [["Er", "1a", 0, 0, 0], ["Co", "3g", 0.5, 0, 0.5], ["B", "2c", "1/3", "2/3", 0]], "relaxed_in": "r²SCAN", "starting_structure": "a measured one from the Crystallography Open Database"}, "ground_state": {"method": "r²SCAN", "program": "our DFT code", "energy_above_hull_meV_per_atom": 13}, "notes_on_the_results": {"notes": ["Another order lies about as low in the rougher runs, and the net moment is small, so the kind of order isn't decided.", "By their coarse meshes of k-points, the list's energies can be several meV off.", "The polarisation is averaged over about 0.1 eV, and is negative since it favours the minority spin.", "Spins are opposed in 2/3 of the Co–Co pairs at 2.50 Å and in none at 2.93 Å.", "This is the lowest state found from seven collinear starts. The list's distances and energies, per Co, are from rougher runs with fewer k-points, on the structure relaxed from parallel spins. With the two compared states relaxed and with the full k-points, this state lies 9.1 meV per Co below parallel spins."]}}